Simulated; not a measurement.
{"formula": "LaPt2InSi", "space_group": "P4/nmm", "property": "relaxed structure and formation energy", "method": {"name": "r²SCAN", "program": "our DFT code", "known_error": "On alloys and other crystals with few anions or none in our tests, it missed measured formation enthalpies by 0.05 eV per atom and volumes by 1.5% on average. Its competing phases and elements may have used any of our builds. Put on one zero, their energies agreed within 0.13 meV per atom in nine of ten, but about one magnetic run in fifty ended in another state."}, "notes": ["A learned potential took the relaxation's first steps, and DFT finished it. No distortion of lower symmetry was looked for, except any that an order of spins or orbitals brings, so the crystal may be unstable against one.", "The values with spin–orbit coupling rest on a further run, with no atom moved. All the others leave it out. In our tests on six compounds, our DFT code and VASP differed by 0.01 eV per atom on average in the coupling's effect on the formation energy.", "The hull is built from a list of measured and predicted phases of these elements, in the same method. Most of those were relaxed by a learned potential and then loosely by DFT, which in a few left the potential's cell as it was.", "In our tests the cohesive energies of 22 transition metals missed by 0.4 eV per atom on average, and a compound carries its elements' errors in proportion.", "The states at the Fermi level are averaged over about 0.1 eV.", "A label such as Pt1 counts that element's sites, in the structure's order.", "The formation energy is relative to double hcp La, fcc Pt, tetragonal In and diamond Si.", "Our list of phases has no other structure of this formula, so none was compared."], "values": {"formation_energy_eV_per_atom": -1.097, "energy_above_hull_meV_per_atom": 0, "cohesive_energy_eV_per_atom": 5.57, "band_gap_eV": 0.0, "states_at_fermi_level_per_eV_per_atom": 0.6, "unenhanced_sommerfeld_coefficient_mJ_per_K2_per_mol_of_atoms": 1.42, "density_g_per_cm3": 11.01, "volume_Å3_per_atom": 20.26, "magnetic_order": "none", "formation_energy_with_spin_orbit_eV_per_atom": -1.08, "band_gap_with_spin_orbit_eV": 0.0, "states_at_fermi_level_with_spin_orbit_per_eV_per_atom": 0.6, "dimensions_of_bonding": 3, "is_polar": false, "nearest_neighbours_Å": {"Pt–Si": 2.36, "Pt–In": 2.82, "La–Pt": 3.24}, "neighbours": {"La": "8 Pt (4 at 3.24 and 4 at 3.34 Å), 4 Si at 3.34 Å and 4 In at 3.57 Å [1 more Si at 3.77 Å]", "Pt1": "4 Si at 2.49 Å, 4 Pt at 3.07 Å and 4 La at 3.34 Å", "Pt2": "1 Si at 2.36 Å, 4 In at 2.82 Å and 4 La at 3.24 Å", "In": "4 Pt at 2.82 Å, 4 In at 3.07 Å and 4 La at 3.57 Å [cuboctahedron]", "Si": "5 Pt (1 at 2.36 and 4 at 2.49 Å) and 4 La at 3.34 Å [1 more La at 3.77 Å]"}, "shortest_distances_of_other_pairs_Å": {"Si–Si": 3.93}, "lowest_mixture_of_other_formulas": [{"formula": "LaPt2Si2", "space_group": "P4/nmm", "share_of_atoms": 0.333, "formation_energy_eV_per_atom": -1.189, "structure_is_from": "the Materials Project"}, {"formula": "La2Pt3In4", "space_group": "Pnma", "share_of_atoms": 0.3, "formation_energy_eV_per_atom": -0.954, "structure_is_by_analogy": true}, {"formula": "LaPt2Si", "space_group": "Cmcm", "share_of_atoms": 0.267, "formation_energy_eV_per_atom": -1.232, "structure_is_from": "OQMD"}, {"formula": "PtIn2", "space_group": "Fm-3m", "share_of_atoms": 0.1, "formation_energy_eV_per_atom": -0.608, "structure_is_from": "the Materials Project"}], "energy_above_that_mixture_meV_per_atom": -25}, "structure": {"origin_choice": 2, "cell": {"a": 4.339, "c": 10.764}, "sites": [["La", "2c", 0.25, 0.25, 0.2361], ["Pt", "2a", 0.75, 0.25, 0], ["Pt", "2c", 0.25, 0.25, 0.6671], ["In", "2b", 0.75, 0.25, 0.5], ["Si", "2c", 0.25, 0.25, 0.886]], "relaxed_in": "r²SCAN", "before_relaxation": {"source": "a calculated one from the Open Quantum Materials Database", "space_group": "P4/nmm", "origin_choice": 2, "cell": {"a": 4.367, "c": 10.79}, "sites": [["La", "2c", 0.25, 0.25, 0.2357], ["Pt", "2a", 0.75, 0.25, 0], ["Pt", "2c", 0.25, 0.25, 0.6671], ["In", "2b", 0.75, 0.25, 0.5], ["Si", "2c", 0.25, 0.25, 0.8862]]}}, "notes_on_the_results": {"notes": ["The relaxed crystal is itself among the listed phases, one from OQMD.", "No lower state came from starting with parallel or opposed spins."]}, "run_times": {"relaxation_and_ground_state": ["The learned potential PET-MAD, first guess at the structure, which DFT may not use (10 atoms): 16 s on 4 vCPUs (AMD EPYC).", "Our DFT code, r²SCAN single point, 8 runs (10 atoms): from 9 s (196 k-points, light settings) to 25 s (192 k-points, spin-polarised, light settings) on 4 vCPUs (AMD EPYC), summing to 1.9 min.", "Our DFT code, r²SCAN single point, 4 runs (20 atoms, spin-polarised, light settings): from 13 s (98 k-points) to 20 s (96 k-points) on 16 vCPUs (AMD EPYC), summing to 61 s.", "Our DFT code, r²SCAN relaxation (10 atoms, 196 k-points, 6 steps): 11 s on 16 vCPUs (AMD EPYC).", "Our DFT code, r²SCAN single point with band energies (10 atoms, 256 k-points, bands at 121 k-points): 15 s on 16 vCPUs (AMD EPYC).", "Our DFT code, r²SCAN single point with density of states (10 atoms, 147 k-points, 1,176-point k-mesh for the density of states): 9 s on 16 vCPUs (AMD EPYC).", "Our DFT code, r²SCAN+SOC single point with density of states (10 atoms, 147 k-points, 1,176-point k-mesh for the density of states): 24 s on 16 vCPUs (AMD EPYC).", "Together these used 41 vCPU-minutes."]}}